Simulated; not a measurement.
{"formula": "MgZnSe2", "space_group": "P-4m2", "property": "a dopant's or impurity's charge states, levels and formation energy", "of": {"defect": "Rh on Zn's site"}, "series": ["Guests on Zn's site in MgZnSe2 (P-4m2)", "Rh on Zn's site in different crystals"], "results": {"r²SCAN+rVV10": {"method": {"name": "r²SCAN+rVV10 supercell at one k-point, searched from several starting structures in PBEsol, corrected for its size, and set against HSE06's band edges, with the energies of the states that are stable or nearly so from a larger supercell of 96 atoms", "program": "VASP 6.6.1 for the supercells and the alignment of the band edges, and our DFT code for the host's permittivities, gap in HSE06 and competing phases, with our own scripts for the search, the relaxations and the size correction", "known_error": "As it's run here, against 33 measured levels of 4d and 5d metals on a site (21 in Si or Ge), this method was 0.18 eV off on average, or 14% of the gap (35% at worst), and mostly too high, where guessing mid-gap is 26% off. Any that it didn't find in the gap (5) count as at its edge. That passed our mark. The tests of the method as it's run here weren't blind: the calculation, and our rules for which values count, were refined after results on those cases had been seen, though nothing was fitted to them. Formation energies were checked only for 8 interstitial 3d metals in Si, and were 0.43 eV (16%) from measured ones on average, and mostly too low.", "formation_energies": "They are VASP's, all raised by 0.01 eV, which is our DFT code's difference from it on single points at a charge of 0, each with its own elements. That is because VASP's PAW files here are lighter."}, "values": {"host_band_gap_in_HSE06_eV": 2.94, "stable_charges": [2, 1, 0, -1], "transition_levels": [{"charges": "+2/+1", "above_valence_band_eV": 0.17, "below_conduction_band_eV": 2.77}, {"charges": "+1/0", "above_valence_band_eV": 0.71, "below_conduction_band_eV": 2.23}, {"charges": "0/-1", "above_valence_band_eV": 2.25, "below_conduction_band_eV": 0.7}], "formation_energy_with_fermi_level_at_valence_band_top_eV": {"+3": 1.34, "+2": 0.96, "+1": 1.13, "0": 1.84, "-1": 4.09, "-2": 7.41}, "formation_energy_with_fermi_level_in_mid_gap_eV": 1.84, "growth_for_these_energies": {"favours_the_defect": "most", "chemical_potentials_from_elements_at_0_K_eV": {"Rh": -0.05, "Zn": -0.82}, "in_equilibrium_with": ["the phases into which the crystal would decompose, in its place", "solid RhZn from the Materials Project", "solid Rh₂Se₃ from the Materials Project", "solid ZnSe from the Materials Project"]}, "unpaired_electrons": {"+2": 1, "+1": 2, "0": 3, "-1": 2}, "capture_of_a_carrier": {"charge_before": 1, "captures": "electron", "zero_phonon_line_eV": 2.23, "relaxation_energy_eV": 0.41, "mean_phonon_energy_meV": 25, "huang_rhys_factor": 16.3, "classical_barrier_to_nonradiative_capture_eV": 2.02, "emission_peak_if_radiative_eV": 1.82, "emission_width_at_300_K_eV": 0.36}}, "bader_charges": {"method": "Bader's partition of r²SCAN+rVV10's density in our DFT code, on VASP's structures and spins, in units of e. They are usually much smaller than formal charges.", "by_the_cell's_charge": {"+2": {"guest": 0.42, "atom_that_it_replaces": 0.85, "nearest_neighbours": [{"element": "Se", "count": 4, "mean_charge": -0.87, "in_the_perfect_crystal": -1.25}]}, "+1": {"guest": 0.43, "atom_that_it_replaces": 0.85, "nearest_neighbours": [{"element": "Se", "count": 4, "mean_charge": -1.0, "in_the_perfect_crystal": -1.25}]}, "0": {"guest": 0.45, "atom_that_it_replaces": 0.85, "nearest_neighbours": [{"element": "Se", "count": 4, "mean_charge": -1.15, "in_the_perfect_crystal": -1.25}]}, "−1": {"guest": 0.21, "atom_that_it_replaces": 0.85, "nearest_neighbours": [{"element": "Se", "count": 4, "mean_charge": -1.24, "in_the_perfect_crystal": -1.25}]}}}, "second_code": {"method": "Our DFT code repeated the stable states in r²SCAN+rVV10 as single points on VASP's structures and spins, with its own PAW files and its own energies of the elements. It then searched each for a lower electronic state, with the spin free and the atoms held. The structures, the band edges, any change in a larger supercell and any hydrogen-like estimate are taken from the first calculation, so those aren't checked.", "levels_above_valence_band": {"(+2/+1)": {"VASP_eV": 0.17, "dft_eV": 0.17, "difference_as_percent_of_the_gap": 0.0}, "(+1/0)": {"VASP_eV": 0.71, "dft_eV": 0.71, "difference_as_percent_of_the_gap": -0.2}, "(0/−1)": {"VASP_eV": 2.25, "dft_eV": 2.23, "difference_as_percent_of_the_gap": -0.5}}, "formation_energy_from_the_elements_in_mid_gap": {"VASP_eV": 2.61, "dft_eV": 2.62, "difference_as_percent": 0.2}, "search_by_charge": {"+2": "It found no state more than 0.05 eV lower.", "+1": "It found no state more than 0.05 eV lower.", "0": "It found no state more than 0.05 eV lower.", "−1": "It found no state more than 0.05 eV lower."}}}, "HSE06": {"method": {"name": "HSE06 supercell at one k-point, with the atoms relaxed from where r²SCAN+rVV10 left them after a search in PBEsol, and corrected for its size, with r²SCAN+rVV10's changes of energy in a larger supercell of 96 atoms", "program": "Our DFT code, after the semilocal runs in VASP 6.6.1, with our own scripts for the search, the relaxations and the size correction", "known_error": "As it's run here, against 33 measured levels of 4d and 5d metals on a site (21 in Si or Ge), this method was 0.12 eV off on average, or 10% of the gap (32% at worst), and mostly too high, where guessing mid-gap is 26% off. Any that it didn't find in the gap (6) count as at its edge. That passed our mark. The tests of the method as it's run here weren't blind: the calculation, and our rules for which values count, were refined after results on those cases had been seen, though nothing was fitted to them."}, "values": {"host_band_gap_eV": 2.94, "stable_charges": [1, 0, -1], "transition_levels": [{"charges": "+1/0", "above_valence_band_eV": 0.52, "below_conduction_band_eV": 2.42}, {"charges": "0/-1", "above_valence_band_eV": 2.17, "below_conduction_band_eV": 0.77}], "capture_of_a_carrier": {"charge_before": -1, "captures": "hole", "zero_phonon_line_eV": 2.17, "relaxation_energy_eV": 0.45, "mean_phonon_energy_meV": 22, "huang_rhys_factor": 20.9, "classical_barrier_to_nonradiative_capture_eV": 1.63, "emission_peak_if_radiative_eV": 1.72, "emission_width_at_300_K_eV": 0.37}}}, "DD-RSH-CAM": {"method": {"name": "DD-RSH-CAM supercell at one k-point, with the atoms relaxed from where r²SCAN+rVV10 left them after a search in PBEsol, and corrected for its size, with r²SCAN+rVV10's changes of energy in a larger supercell of 96 atoms", "program": "Our DFT code, after the semilocal runs in VASP 6.6.1, with our own scripts for the search, the relaxations and the size correction", "known_error": "As it's run here, against 31 measured levels of 4d and 5d metals on a site (21 in Si or Ge), this method was 0.17 eV off on average, or 13% of the gap (32% at worst), and mostly too high, where guessing mid-gap is 25% off. Any that it didn't find in the gap (6) count as at its edge. That passed our mark. It gave no value for 2 more. The tests of the method as it's run here weren't blind: the calculation, and our rules for which values count, were refined after results on those cases had been seen, though nothing was fitted to them."}, "values": {"host_band_gap_eV": 3.75, "stable_charges": [2, 1, 0, -1], "transition_levels": [{"charges": "+2/+1", "above_valence_band_eV": 0.07, "below_conduction_band_eV": 3.68}, {"charges": "+1/0", "above_valence_band_eV": 0.48, "below_conduction_band_eV": 3.27}, {"charges": "0/-1", "above_valence_band_eV": 2.64, "below_conduction_band_eV": 1.11}]}}}, "formation_energy_from_the_elements_in_mid_gap": {"about": "The guest comes from its element at 0 K, and any atom that it replaces returns to its own, so no compound limits their chemical potentials. The Fermi level is in the middle of HSE06's gap, and each method has its own lowest charge there. The elements have r²SCAN's structures and magnetic orders in each method, but for weak moments and moves worth under 0.05 eV, and any change that r²SCAN found in a larger supercell is added in each. Unless it's noted otherwise, the r²SCAN and rev-vdW-DF2 values are VASP's, shifted by our DFT code's difference from it on single points in r²SCAN. The HSE06 value comes from the same code and supercells as its levels, with no dispersion forces. The rev-vdW-DF2 value comes from single points in VASP on r²SCAN's structures and spins, at each charge within 0.5 eV of the lowest in r²SCAN. HSE06's and rev-vdW-DF2's formation energies haven't been checked against measurements. HSE06's value rests on elemental Rh, and a hybrid is poorly suited to a metal with partly filled d bands.", "r²SCAN+rVV10": {"program": "VASP, shifted towards our DFT code", "charge": 0, "energy_eV": 2.62}, "HSE06": {"program": "our DFT code", "charge": 0, "energy_eV": 2.08, "by_charge_with_fermi_level_at_valence_band_top_eV": {"+1": 1.57, "0": 2.08, "−1": 4.26}}, "rev-vdW-DF2": {"program": "VASP, shifted towards our DFT code", "charge": 0, "energy_eV": 2.89}, "agreement": {"on_the_sign": "they agree", "spread_eV": 0.81, "spread_as_percent_of_the_mean_size": 32}}, "explaining_quantities": {"about": "These are for the first supercell, and the charges that came out stable, except those whose energy is only an estimate. Each functional relaxes from the last one's structure, and stops once it's predicted to gain under 8 meV more (16 in r²SCAN, after its first step), so distances may be a few hundredths of an Å off its own minimum, or still the last one's. One k-point can split bonds that should be equal, by as much as 6% for a soft centre in a narrow gap, and so a splitting of that size doesn't show a real distortion. A guest's move off its site may be false too. Orbitals are Kohn–Sham ones at the supercell's one k-point, which misses the band edges, and count from that functional's own valence-band top with no correction for the cell's charge, so they aren't transition levels. The nearest atoms needn't all be bonded.", "host_band_edges_on_r²SCAN+rVV10's_structure_with_the_mean_potentials_aligned": {"r²SCAN+rVV10": {"valence_band_top_eV": 0.0, "conduction_band_bottom_eV": 2.42}, "HSE06": {"valence_band_top_eV": -0.35, "conduction_band_bottom_eV": 2.6}}, "host_static_permittivity_in_r²SCAN_principal_values": [7.8, 8.1, 8.1], "r²SCAN+rVV10": {"moments_and_shares": "within VASP's atomic spheres", "nearest_atoms_of_the_replaced_atom_Å": {"Se": [2.47, 2.47, 2.47, 2.47]}, "by_charge": {"+2": {"nearest_atoms_Å": {"Se": [2.39, 2.39, 2.4, 2.41]}, "guest_off_its_site_Å": 0.13, "largest_move_of_a_host_atom_Å": 0.22, "the_cell's_moment_μB": 1, "moment_on_the_guest_μB": 0.51, "highest_filled_orbital": {"eV": 0.05, "percent_on_the_guest": 35}, "lowest_empty_orbital": {"eV": 0.43, "percent_on_the_guest": 48}}, "+1": {"nearest_atoms_Å": {"Se": [2.45, 2.45, 2.45, 2.45]}, "guest_off_its_site_Å": 0.02, "largest_move_of_a_host_atom_Å": 0.18, "the_cell's_moment_μB": 2, "moment_on_the_guest_μB": 1.17, "highest_filled_orbital": {"eV": 0.25, "percent_on_the_guest": 39}, "lowest_empty_orbital": {"eV": 0.67, "percent_on_the_guest": 53}}, "0": {"nearest_atoms_Å": {"Se": [2.52, 2.52, 2.52, 2.53]}, "guest_off_its_site_Å": 0.01, "largest_move_of_a_host_atom_Å": 0.06, "the_cell's_moment_μB": 3, "moment_on_the_guest_μB": 1.91, "highest_filled_orbital": {"eV": 0.44, "percent_on_the_guest": 42}, "lowest_empty_orbital": {"eV": 1.78, "percent_on_the_guest": 74}}, "-1": {"nearest_atoms_Å": {"Se": [2.51, 2.51, 2.6, 2.6]}, "guest_off_its_site_Å": 0.37, "largest_move_of_a_host_atom_Å": 0.26, "the_cell's_moment_μB": 2, "moment_on_the_guest_μB": 1.44, "highest_filled_orbital": {"eV": 1.71, "percent_on_the_guest": 77}, "lowest_empty_orbital": {"eV": 2.79, "percent_on_the_guest": 78}}}}, "HSE06": {"moments_and_shares": "Hirshfeld's and Voronoi's, in our DFT code", "nearest_atoms_of_the_replaced_atom_Å": {"Se": [2.47, 2.47, 2.47, 2.47]}, "by_charge": {"+1": {"nearest_atoms_Å": {"Se": [2.41, 2.41, 2.41, 2.41]}, "guest_off_its_site_Å": 0.01, "largest_move_of_a_host_atom_Å": 0.18, "the_cell's_moment_μB": 2, "moment_on_the_guest_μB": 1.18, "highest_filled_orbital": {"eV": 0.14, "percent_on_the_guest": 22}, "lowest_empty_orbital": {"eV": 1.3, "percent_on_the_guest": 40}}, "0": {"nearest_atoms_Å": {"Se": [2.5, 2.5, 2.5, 2.5]}, "guest_off_its_site_Å": 0.01, "largest_move_of_a_host_atom_Å": 0.03, "the_cell's_moment_μB": 3, "moment_on_the_guest_μB": 1.99, "highest_filled_orbital": {"eV": 0.3, "percent_on_the_guest": 24}, "lowest_empty_orbital": {"eV": 2.56, "percent_on_the_guest": 60}}, "-1": {"nearest_atoms_Å": {"Se": [2.5, 2.5, 2.58, 2.58]}, "guest_off_its_site_Å": 0.35, "largest_move_of_a_host_atom_Å": 0.24, "the_cell's_moment_μB": 2, "moment_on_the_guest_μB": 1.52, "highest_filled_orbital": {"eV": 1.45, "percent_on_the_guest": 58}, "lowest_empty_orbital": {"eV": 3.65, "percent_on_the_guest": 52}}}}, "DD-RSH-CAM": {"moments_and_shares": "Hirshfeld's and Voronoi's, in our DFT code", "nearest_atoms_of_the_replaced_atom_Å": {"Se": [2.48, 2.48, 2.48, 2.48]}, "by_charge": {"+2": {"nearest_atoms_Å": {"Se": [2.36, 2.36, 2.37, 2.38]}, "guest_off_its_site_Å": 0.16, "largest_move_of_a_host_atom_Å": 0.23, "the_cell's_moment_μB": 1, "moment_on_the_guest_μB": 0.69, "highest_filled_orbital": {"eV": -0.2, "percent_on_the_guest": 11}, "lowest_empty_orbital": {"eV": 1.54, "percent_on_the_guest": 33}}, "+1": {"nearest_atoms_Å": {"Se": [2.42, 2.42, 2.42, 2.42]}, "guest_off_its_site_Å": 0.02, "largest_move_of_a_host_atom_Å": 0.18, "the_cell's_moment_μB": 2, "moment_on_the_guest_μB": 1.44, "highest_filled_orbital": {"eV": -0.02, "percent_on_the_guest": 14}, "lowest_empty_orbital": {"eV": 1.66, "percent_on_the_guest": 35}}, "0": {"nearest_atoms_Å": {"Se": [2.52, 2.52, 2.52, 2.53]}, "guest_off_its_site_Å": 0.0, "largest_move_of_a_host_atom_Å": 0.05, "the_cell's_moment_μB": 3, "moment_on_the_guest_μB": 2.2, "highest_filled_orbital": {"eV": 0.1, "percent_on_the_guest": 14}, "lowest_empty_orbital": {"eV": 3.61, "percent_on_the_guest": 60}}, "-1": {"nearest_atoms_Å": {"Se": [2.53, 2.53, 2.61, 2.61]}, "guest_off_its_site_Å": 0.33, "largest_move_of_a_host_atom_Å": 0.26, "the_cell's_moment_μB": 2, "moment_on_the_guest_μB": 1.66, "highest_filled_orbital": {"eV": 1.29, "percent_on_the_guest": 52}, "lowest_empty_orbital": {"eV": 4.79, "percent_on_the_guest": 24}}}}}, "structure": {"host": {"relaxed_in": "r²SCAN+rVV10", "relaxed_by": "our DFT code", "cell": {"a": 4.081, "c": 5.816}, "sites": [["Mg", "1a", 0, 0, 0], ["Zn", "1c", 0.5, 0.5, 0.5], ["Se", "2g", 0, 0.5, 0.2628]], "starting_structure": "an ordered model of a disordered alloy, made by putting other elements into a structure from the Materials Project or the Crystallography Open Database and relaxing it with the learned potential PET-OMat"}, "defect_in_r²SCAN+rVV10": {"supercell_vectors_Å": [[-4.081, -8.161, -5.816], [4.081, -8.161, 5.816], [-8.161, 4.081, 5.816]], "the_16_nearest_atoms_from_the_guest_by_charge_Å": {"+2": [["Se", -0.01, -1.97, 1.36], ["Se", -0.01, 1.97, 1.36], ["Se", 2.13, 0.01, -1.11], ["Se", -2.13, 0.01, -1.13], ["Mg", 2.04, -2.07, -2.75], ["Mg", -2.03, -2.06, -2.79], ["Mg", 2.06, 2.08, -2.77], ["Mg", -2.02, 2.08, -2.8], ["Mg", 2.09, 1.98, 3.0], ["Mg", 2.08, -2.0, 3.0], ["Mg", -2.08, 1.98, 3.03], ["Zn", -0.01, 4.19, 0.0], ["Zn", 0.01, -4.19, -0.01], ["Mg", -2.08, -2.01, 3.02], ["Zn", -4.25, 0.01, 0.25], ["Zn", 4.29, -0.02, 0.23]], "+1": [["Se", -0.01, -2.11, 1.24], ["Se", -2.11, 0.01, -1.26], ["Se", 2.12, 0.01, -1.24], ["Se", -0.02, 2.11, 1.25], ["Mg", 2.05, 2.0, 2.85], ["Mg", 2.04, -2.05, -2.83], ["Mg", 2.06, -2.03, 2.84], ["Mg", -2.02, -2.04, -2.87], ["Mg", -2.05, 2.01, 2.88], ["Mg", -2.01, 2.06, -2.88], ["Mg", 2.06, 2.07, -2.85], ["Mg", -2.05, -2.05, 2.88], ["Zn", -4.2, 0.01, 0.1], ["Zn", 0.02, -4.23, -0.1], ["Zn", -0.01, 4.23, -0.09], ["Zn", 4.24, -0.01, 0.08]], "0": [["Se", 0.0, -2.1, 1.4], ["Se", 0.0, 2.1, 1.4], ["Se", 2.1, 0.0, -1.41], ["Se", -2.09, 0.0, -1.42], ["Mg", 2.05, 2.04, 2.9], ["Mg", 2.05, -2.04, 2.9], ["Zn", -4.1, 0.0, -0.01], ["Mg", -2.06, 2.04, 2.91], ["Zn", 0.01, -4.1, -0.02], ["Mg", -2.05, -2.05, 2.91], ["Mg", 2.05, -2.05, -2.91], ["Zn", 4.11, 0.0, 0.01], ["Mg", 2.05, 2.06, -2.91], ["Zn", 0.0, 4.11, -0.02], ["Mg", -2.04, -2.05, -2.92], ["Mg", -2.04, 2.05, -2.92]], "-1": [["Se", 2.3, 0.01, -1.0], ["Se", -2.29, 0.0, -1.04], ["Se", -0.01, 1.99, 1.67], ["Se", 0.01, -1.99, 1.67], ["Mg", 2.06, -2.01, -2.47], ["Mg", 2.08, 2.02, -2.49], ["Mg", -2.06, 2.02, -2.51], ["Mg", -2.08, -2.02, -2.51], ["Zn", -0.05, 4.05, 0.39], ["Zn", 0.03, -4.05, 0.4], ["Zn", -4.22, 0.0, 0.38], ["Mg", 2.0, 2.02, 3.2], ["Zn", 4.27, -0.01, 0.38], ["Mg", -2.01, 2.02, 3.21], ["Mg", -1.99, -2.03, 3.21], ["Mg", 2.02, -2.03, 3.2]]}}}, "notes": {"on all the methods": ["Charges from +3 to −3 were calculated, in a supercell of 48 atoms whose images lie 10.8 Å apart. There, at one mean-value k-point, away from Γ, VASP relaxed 95 defect structures with PBEsol, and then, with r²SCAN+rVV10, the best at each charge that the defect held. A relaxation stops, often at its first step in the second functional, once it is predicted to gain under 4 meV more in the first or 8 meV in the second (16 after its first step), and that gain is counted. One that runs out of steps may have up to 50 meV left. The size correction (after Kumagai and Oba) uses a static permittivity of 7.8 to 8.1 by axis. Of the structures in PBEsol, 56 began from random distortions, at charges of +3, +2, +1, 0, −1 and −2. Where PBEsol left other forms near the best there, the lowest few were relaxed in r²SCAN+rVV10 too. Last, eight in PBEsol began from the best structure of a nearby charge. That stage found no clearly lower state that is counted.", "Only the nearest neighbours are listed, so longer bonds may be left out.", "Every value leaves out spin–orbit coupling, which in r²SCAN+rVV10 narrows the host's gap by 0.12 eV (5%).", "The host was relaxed with its symmetry kept. On a coarser k-mesh that both codes took, VASP's gap with the supercell's PAW files differs from our DFT code's in HSE06 by −0.015 eV (−0.5%), and in DD-RSH-CAM by −0.023 eV (−0.6%).", "DD-RSH-CAM's share of exact exchange comes from the electronic permittivity in r²SCAN, and wasn't made self-consistent. Fitted to the screening in the random-phase approximation on r²SCAN's bands, its inverse range is 1.19 Å⁻¹.", "The search can still miss a lower structure. In 91 settled defects of a random sample, twelve further random starting structures at each charge that they held lowered the least energy at some Fermi level by over 0.1 eV in 11, in r²SCAN's first supercell. The median of those falls was 0.4 eV (17% of the gap), and the largest 1.9 eV. Counting unstable charges too, 27 of 424 states fell by over 0.1 eV. This record's values include no such further random structures.", "To scale any error here, 0.1 eV is 3.4% of this crystal's gap in HSE06. The tests and other runs of ours that the methods' notes cite mostly used earlier builds of the programs."], "on r²SCAN+rVV10": ["Aligned by the mean electrostatic potential, HSE06's valence-band top lies 0.35 eV below r²SCAN+rVV10's, and its conduction-band bottom 0.18 eV above r²SCAN+rVV10's, whose gap is 2.42 eV with the supercell's settings. Unless it is said below, a deep level stays put while those edges move, so its depth changes by that edge's shift.", "With r²SCAN+rVV10, VASP also relaxed the states that are stable or nearly so in a larger supercell, of 96 atoms whose images lie 14.2 Å apart, and corrected them likewise. That changed their energies by −0.01 eV at +2, +0.01 eV at +1, +0.04 eV at 0 and −0.03 eV at −1. The results include those changes, while the structures and the relaxation that follows a capture are the first cell's. Any other charge takes the change of the nearest one that was repeated. Counting from the valence-band top, the first cell alone gave (+2/+1) at 0.14 eV; (+1/0) at 0.68 eV; (0/−1) at 2.31 eV.", "At a charge of +1, with two unpaired electrons and 72% of the atoms' spin on one Rh, it has 4 Se at 2.45 Å, where Zn had 4 Se at 2.46 Å. At a charge of 0, with three unpaired electrons and 78% of the atoms' spin on one Rh, it has 4 Se at 2.52 Å, where Zn had 4 Se at 2.46 Å. At a charge of +2, with one unpaired electron and 63% of the atoms' spin on one Rh, it has 4 Se at 2.40 Å, where Zn had 4 Se at 2.46 Å. At a charge of −1, with two unpaired electrons and 87% of the atoms' spin on one Rh, it has 4 Se at 2.51 to 2.60 Å, where Zn had 4 Se at 2.46 Å, and lies 0.4 Å off the site.", "These energies put the crystal 29 meV per atom above its competing phases of other formulas, which is within the functional's error, so it is taken as level with them, which narrows the chemical potentials' range or fixes them.", "At a charge of +1 the defect can capture an electron from the conduction-band bottom, which frees 2.23 eV. The atoms then move, by 4.2 amu^½ Å in mass-weighted distance, and give 0.41 eV to phonons, so the emission peaks at 1.82 eV. Of that relaxation, 0.12 eV is the correction for the cell's size, mostly for the ions' polarisation beyond it. The motion and its forces are only those within the cell. By the forces that set off that motion, the phonons' mean energy is 25 meV, and so the Huang–Rhys factor is 16. That makes the band 0.24 eV wide at half its height in the cold, and 0.36 eV at 300 K. The two states' parabolas cross 2.0 eV up, which is the classical barrier to capture without light. Any error in HSE06's gap passes into these energies. Stiff modes rule the phonons' mean energy, so the Huang–Rhys factor is a lower bound. This isn't the light of a transition within Rh's own d or f shells, which wasn't calculated. In our tests of an earlier version of this method in GaN, emission peaks were 0.15 to 0.9 eV too low, or 4 to 26% of its gap.", "Where Rh has a partly filled d or f shell, its levels are less sure, since r²SCAN misplaces such a shell. That near the valence-band top, and at so high a charge, (+2/+1) may not lie in the gap at all, given the error of the correction for the cell's size.", "With the Fermi level at the valence-band top, the formation energy is 11.18 eV at a charge of −3. By these runs that charge is never stable, and in a larger cell the defect may not keep it.", "At a charge of +3, where it isn't stable, the last carriers may be the band's own, which only so small a cell holds near the defect. The size correction reaches 2.1 eV in the first supercell, so the energy at a charge of +3 is less sure. The level (+2/+1) lies inside r²SCAN's own valence band, and would leave the gap if it moved with that edge to HSE06's. HSE06 often makes so wide a gap too narrow, by a few tenths of an eV or, in the widest, by over 2 eV, so levels may lie further from one edge or both than is given, and one just inside the true gap may be missed. The edges' error also passes into the formation energies of charged states, and of those with a shallow or localised carrier.", "The chemical potentials rest on energies at 0 K in r²SCAN+rVV10, by our DFT code, of the elements, the host and any competing phases, each relaxed within its symmetry and searched for lower magnetic states in small cells. Those phases were picked from lists of known and predicted crystals by earlier calculations and learned potentials' estimates, so one may have been missed. Unmeasured cells that seem to be only the host with a little of the guest weren't counted."], "on HSE06": ["Our DFT code then relaxed the perfect cell and nine of the defect's structures in HSE06, on the same lattice but without dispersion forces. The perfect cell's atoms moved by up to 0.01 Å, which gained 0.00 eV, and the defect's structures were given the same moves beforehand. The valence-band top and the gap of 2.94 eV are HSE06's by our DFT code for the crystal's own cell, whose atoms were relaxed likewise, but on a k-mesh and with its symmetry kept. That hardly changed the gap.", "At each structure's end our DFT code searched for a lower electronic state, with the net spin free. The atoms were held in that search, so it can miss a state that is lower only once they have moved. For the states that count it found none more than 0.03 eV lower.", "With r²SCAN+rVV10, VASP also relaxed the states that are stable or nearly so in a larger supercell, of 96 atoms whose images lie 14.2 Å apart, and corrected them likewise. That changed their energies by −0.01 eV at +2, +0.01 eV at +1, +0.04 eV at 0 and −0.03 eV at −1. HSE06 wasn't run in that cell, and its energies at those charges are given the same changes. Any other charge takes the change of the nearest one that was repeated.", "As the Fermi level rises through the gap, the defect's charge goes from +1 to 0, then −1. (+1/0) lies 0.52 eV above the valence-band top and 2.42 eV below the conduction-band bottom. (0/−1) lies 2.17 eV above the valence-band top and 0.77 eV below the conduction-band bottom.", "Counting from the valence-band top, the study from r²SCAN+rVV10's energies, in the same gap, has (+2/+1) at 0.17 eV; (+1/0) at 0.71 eV; (0/−1) at 2.25 eV.", "At a charge of +1, with two unpaired electrons and 59% of the atoms' spin on one Rh, it has 4 Se at 2.41 Å, where Zn had 4 Se at 2.47 Å. At a charge of 0, with three unpaired electrons and 66% of the atoms' spin on one Rh, it has 4 Se at 2.50 Å, where Zn had 4 Se at 2.47 Å. At a charge of −1, with two unpaired electrons and 76% of the atoms' spin on one Rh, it has 4 Se at 2.50 to 2.58 Å, where Zn had 4 Se at 2.47 Å, and lies 0.4 Å off the site.", "The defect's own relaxation in HSE06 gained 0.05 eV at +3, 0.03 eV at +2, 0.02 eV at +1, 0.01 eV at 0, 0.01 eV at −1, 0.01 eV at −2 and 0.02 eV at −3.", "At a charge of −1 the defect can capture a hole from the valence-band top, which frees 2.17 eV. The atoms then move, by 5.5 amu^½ Å in mass-weighted distance, and give 0.45 eV to phonons, so the emission peaks at 1.72 eV. Of that relaxation, 0.13 eV is the correction for the cell's size, mostly for the ions' polarisation beyond it. The motion and its forces are only those within the cell. By the forces that set off that motion, the phonons' mean energy is 22 meV, and so the Huang–Rhys factor is 21. That makes the band 0.23 eV wide at half its height in the cold, and 0.37 eV at 300 K. The two states' parabolas cross 1.6 eV up, which is the classical barrier to capture without light. Any error in HSE06's gap passes into these energies. Stiff modes rule the phonons' mean energy, so the Huang–Rhys factor is a lower bound. This isn't the light of a transition within Rh's own d or f shells, which wasn't calculated. This hybrid's light, as it's calculated here, wasn't checked against measurement.", "Where Rh has a partly filled d or f shell, its levels are less sure, since its starting structures and spins come from semilocal functionals, and a hybrid too can misplace such a shell.", "HSE06 often makes so wide a gap too narrow, by a few tenths of an eV or, in the widest, by over 2 eV, so levels may lie further from one edge or both than is given, and one just inside the true gap may be missed."], "on DD-RSH-CAM": ["Our DFT code then relaxed the perfect cell and nine of the defect's structures in DD-RSH-CAM, on the same lattice but without dispersion forces. The perfect cell's atoms moved by up to 0.02 Å, which gained 0.04 eV, and the defect's structures were given the same moves beforehand. The valence-band top and the gap of 3.75 eV are DD-RSH-CAM's by our DFT code for the crystal's own cell, whose atoms were relaxed likewise, but on a k-mesh and with its symmetry kept. That widened the gap by 0.01 eV. DD-RSH-CAM's share of exact exchange falls from 100% at short range to 19% at long range, which is the inverse of the crystal's electronic permittivity, and is half way between at 0.4 Å.", "At each structure's end our DFT code searched for a lower electronic state, with the net spin free. The atoms were held in that search, so it can miss a state that is lower only once they have moved. For the states that count it found none more than 0.03 eV lower.", "With r²SCAN+rVV10, VASP also relaxed the states that are stable or nearly so in a larger supercell, of 96 atoms whose images lie 14.2 Å apart, and corrected them likewise. That changed their energies by −0.01 eV at +2, +0.01 eV at +1, +0.04 eV at 0 and −0.03 eV at −1. DD-RSH-CAM wasn't run in that cell, and its energies at those charges are given the same changes. Any other charge takes the change of the nearest one that was repeated.", "Counting from the valence-band top, the study from r²SCAN+rVV10's energies, in HSE06's gap of 2.9 eV, has (+2/+1) at 0.17 eV; (+1/0) at 0.71 eV; (0/−1) at 2.25 eV. That puts (+2/+1) 2.77 eV, (+1/0) 2.23 eV and (0/−1) 0.70 eV below HSE06's conduction-band bottom.", "At a charge of +1, with two unpaired electrons and 71% of the atoms' spin on one Rh, it has 4 Se at 2.42 Å, where Zn had 4 Se at 2.47 Å. At a charge of +2, with one unpaired electron and 65% of the atoms' spin on one Rh, it has 4 Se at 2.36 to 2.38 Å, where Zn had 4 Se at 2.47 Å. At a charge of 0, with three unpaired electrons and 73% of the atoms' spin on one Rh, it has 4 Se at 2.52 Å, where Zn had 4 Se at 2.47 Å. At a charge of −1, with two unpaired electrons and 83% of the atoms' spin on one Rh, it has 4 Se at 2.53 to 2.61 Å, where Zn had 4 Se at 2.47 Å, and lies 0.3 Å off the site.", "The defect's own relaxation in DD-RSH-CAM gained 0.12 eV at +3, 0.05 eV at +2, 0.02 eV at +1, 0.00 eV at 0, 0.01 eV at −1, 0.01 eV at −2 and 0.04 eV at −3.", "Of that relaxation, 0.13 eV is the correction for the cell's size, mostly for the ions' polarisation beyond it. The motion and its forces are only those within the cell. By the forces that set off that motion, the phonons' mean energy is 23 meV, and so the Huang–Rhys factor is 20. That makes the band 0.24 eV wide at half its height in the cold, and 0.38 eV at 300 K. The two states' parabolas cross 2.6 eV up, which is the classical barrier to capture without light. Any error in DD-RSH-CAM's gap passes into these energies. Stiff modes rule the phonons' mean energy, so the Huang–Rhys factor is a lower bound. This isn't the light of a transition within Rh's own d or f shells, which wasn't calculated. This hybrid's light, as it's calculated here, wasn't checked against measurement.", "Where Rh has a partly filled d or f shell, its levels are less sure, since its starting structures and spins come from semilocal functionals, and a hybrid too can misplace such a shell. That near the valence-band top, and at so high a charge, (+2/+1) may not lie in the gap at all, given the error of the correction for the cell's size."]}, "run_times": ["HSE06 single point, with a search for lower states, in our DFT code, 2 runs (48 atoms): 156 to 260 s each on 8 vCPUs (AMD EPYC).", "HSE06 relaxation, with a search for lower states, in our DFT code, 10 runs (48 atoms): 118 to 1,340 s each on 8 vCPUs (AMD EPYC, Intel Xeon).", "HSE06 band edges of the host in our DFT code, 2 runs (4 atoms): 14 to 16 s each on 16 vCPUs (Intel Xeon).", "HSE06 relaxation of the host's own cell in our DFT code (4 atoms): 27 s on 8 vCPUs (Intel Xeon).", "DD-RSH-CAM single point, with a search for lower states, in our DFT code, 2 runs (48 atoms): 290 to 342 s each on 8 vCPUs (AMD EPYC).", "DD-RSH-CAM relaxation, with a search for lower states, in our DFT code, 10 runs (48 atoms): 184 to 1,405 s each on 8 vCPUs (AMD EPYC, Intel Xeon).", "DD-RSH-CAM band edges of the host in our DFT code, 2 runs (4 atoms): 7 to 30 s each on 16 vCPUs (AMD EPYC, Intel Xeon).", "DD-RSH-CAM relaxation of the host's own cell in our DFT code (4 atoms): 16 s on 8 vCPUs (Intel Xeon).", "HSE06 single point of a reference in our DFT code, 2 runs (1 to 2 atoms): 16 to 20 s each on 8 vCPUs (AMD EPYC).", "r²SCAN+rVV10 single point, with a search for lower states, in our DFT code, 5 runs (48 atoms): 41 to 93 s each on 8 vCPUs (AMD EPYC).", "r²SCAN+rVV10 single point of a reference in our DFT code, 2 runs (1 to 2 atoms): 3 to 4 s each on 8 vCPUs (AMD EPYC)."]}